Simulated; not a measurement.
{"formula": "CuAuIn2S4", "space_group": "Fmm2", "property": "self-trapping of a carrier as a small polaron", "of": {"carrier": "hole"}, "method": {"name": "r²SCAN supercell at one k-point, searched from several distortions in PBEsol, with the carrier's self-interaction avoided by taking its energy from an orbital of the distorted, neutral cell and its forces from a run with a twentieth of it, and corrected for the cell's size", "program": "VASP 6.6.1, with our DFT code for the permittivities, and pydefect 0.10.1 for the correction", "known_error": "In 34 cases in oxides and halides, of which only three were free holes, it agreed with measurement on whether a carrier traps itself."}, "notes": ["A starting distortion around a single atom was calculated for Cu and S, and for no other element.", "Only a few of the crystal's bonds and sites were distorted, so a trap elsewhere isn't ruled out.", "The values leave out spin–orbit coupling.", "The remaining notes are on the crystal's structure and ground state.", "r²SCAN puts Cu's and Ag's filled d levels too high, so such a compound's gap is typically 0.6 to 1.1 eV too narrow, and can close."], "caution": "Some of these results are doubtful; see the notes after them.", "structure": {"cell": {"a": 7.994, "b": 7.987, "c": 11.441}, "sites": [["Cu", "4a", 0, 0, 0], ["Au", "4a", 0, 0, 0.4008], ["In", "8b", 0.25, 0.25, 0.2263], ["S", "8c", 0, 0.2469, 0.0972], ["S", "8d", 0.2151, 0, 0.8612]], "relaxed_in": "r²SCAN", "starting_structure": "a calculated one from the Alexandria database"}, "values": {"trapping_energy_eV": 0.0}, "ground_state": {"method": "r²SCAN", "program": "our DFT code", "energy_above_hull_meV_per_atom": 51, "magnetic_order": "none"}, "notes_on_the_results": {"notes": ["The supercell has 48 atoms, and its images lie 10.6 Å apart. In that cell, at one mean-value k-point, away from Γ, VASP relaxed five starting distortions with PBEsol, in which none bound the hole, and then the likeliest of them with r²SCAN. In r²SCAN, at that k-point, the undistorted cell's highest filled orbital is 60% on Cu and 33% on S, counting only what lies within spheres about the atoms.", "No self-trapped hole was found. Held on a single Cu (one with 4 S neighbours), it costs 0.10 eV more than a free hole at the valence-band top, and is on the verge of spreading out. So the trapping energy is given as 0, though that cost is within this method's error. A large polaron, wider than the cell, isn't ruled out."]}, "run_times": {"this_property": ["Our DFT code, r²SCAN single point (8 atoms, 4×4×4 k-mesh): 11 s on 4 vCPUs (Intel Xeon).", "Our DFT code, r²SCAN DFPT Γ-point phonons, permittivity and Born charges with their ground state (8 atoms, 128 k-points, 432-point k-mesh for the density and further k-points of its own for the field's response): 2.1 min on 16 vCPUs (Intel Xeon).", "pydefect, finite-size charge corrections: 3 s on 4 vCPUs (AMD EPYC)."]}}